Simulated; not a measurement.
{"formula": "AlNpO3", "space_group": "R-3c", "property": "relaxed structure and formation energy", "method": {"name": "r²SCAN", "program": "dft", "known_error": "On compounds of Pa to Cm in our tests, with or without rVV10, it missed over 50 measured formation enthalpies by 0.07 to 0.08 eV per atom and 147 volumes by 2.2% on average."}, "notes": ["A learned potential took the relaxation's first steps, and DFT finished it. No distortion of lower symmetry was looked for, except any that an order of spins or orbitals brings, so the crystal may be unstable against one.", "The values with spin–orbit coupling rest on a further run, with no atom moved and the spins started along c. All the others leave it out. With Pa to Cm we haven't tested the coupling's effect on the formation energy against measurement, and it can differ much between functionals and between programs.", "The hull is built from a list of measured and predicted phases of these elements, in the same method. Most of those were relaxed by a learned potential and then loosely by DFT, which in a few left the potential's cell as it was.", "In our tests the cohesive energies of Th to Cm missed by up to 1 eV per atom.", "The formation energy is relative to fcc Al, α-Np and O₂ molecules.", "A partly filled 5f shell has several states in r²SCAN, and a calculation can end in one that is up to 0.1 eV per atom above the lowest, with another gap and another ranking of the magnetic orders.", "The moments on neptunium are the spins alone, without the orbital moment, which opposes the spin and is usually as large or larger. The real moments on neptunium, and their order, may be quite different, or they may vanish.", "Neptunium has no stable isotope, so this crystal is radioactive.", "Its gap is called direct or indirect in the zone of the magnetic cell, which is twice as large as the crystal's primitive cell and folds its bands. r²SCAN puts the filled 5f levels of neptunium too high and the empty ones too low, so the real gap may be much wider than r²SCAN's, as it was by 1.5 to 2 eV in our tests of three dioxides.", "With spin–orbit coupling a gap in r²SCAN is usually too narrow, so it needn't be nearer the real one than the gap without.", "r²SCAN can choose the wrong magnetic order, or give one to a crystal that really has none."], "values": {"formation_energy_eV_per_atom": -3.444, "energy_above_hull_meV_per_atom": 0, "cohesive_energy_eV_per_atom": 6.74, "band_gap_eV": 1.59, "gap_is_direct": true, "least_direct_gap_eV": 1.59, "density_g_per_cm3": 9.78, "volume_Å3_per_atom": 10.6, "magnetic_order": "antiferromagnetic", "kind_of_order_is_decided_in_this_method": true, "net_moment_μB_per_formula_unit": 0.0, "formation_energy_with_spin_orbit_eV_per_atom": -3.392, "band_gap_with_spin_orbit_eV": 1.28, "dimensions_of_bonding": 3, "is_polar": false, "nearest_neighbours_Å": {"Al–O": 1.88, "Np–O": 2.51}, "neighbours": {"Al": "6 O at 1.88 Å [AlO₆ octahedron]", "Np": "12 O (3 at 2.51, 6 at 2.66 and 3 at 2.81 Å) [NpO₁₂ cuboctahedron]", "O": "2 Al at 1.88 Å (171° apart) and 4 Np (1 at 2.51, 2 at 2.66 and 1 at 2.81 Å)"}, "shortest_distances_of_other_pairs_Å": {"Al–Np": 3.24, "Al–Al": 3.76, "Np–Np": 3.76}, "lowest_mixture_of_other_formulas": [{"formula": "Np7O12", "space_group": "R-3", "share_of_atoms": 0.518, "formation_energy_eV_per_atom": -3.561, "structure_is_by_analogy": true}, {"formula": "Al2O3", "space_group": "R-3c", "share_of_atoms": 0.455, "formation_energy_eV_per_atom": -3.308, "structure_is_from": "the Materials Project"}, {"formula": "NpAl2", "space_group": "Fd-3m", "share_of_atoms": 0.027, "formation_energy_eV_per_atom": -0.439, "structure_is_from": "the Materials Project"}], "energy_above_that_mixture_meV_per_atom": -83}, "structure": {"cell": {"a": 5.319, "c": 12.973}, "sites": [["Al", "6b", 0, 0, 0], ["Np", "6a", 0, 0, 0.25], ["O", "18e", 0.4716, 0, 0.25]], "relaxed_in": "r²SCAN", "before_relaxation": {"source": "a calculated one from the Open Quantum Materials Database", "space_group": "R-3c", "cell": {"a": 5.327, "c": 12.977}, "sites": [["Al", "6b", 0, 0, 0], ["Np", "6a", 0, 0, 0.25], ["O", "18e", 0.4724, 0, 0.25]]}}, "notes_on_the_results": {"notes": ["Through its 6 O, Al shares faces with 8 Np, and corners with 6 Al (Al–O–Al 171°). Through its 12 O, Np shares faces with 8 Al and 6 Np, and corners with 12 Np.", "Another structure of this formula, one from OQMD in space group Imma, lies 5 meV per atom above the crystal, which counts as a tie, and has nearly the same volume."]}, "run_times": {"relaxation_and_ground_state": ["The learned potential PET-OMat, first guess at the structure, which DFT may not use (10 atoms): 9 s on 4 vCPUs (AMD EPYC).", "r²SCAN single point, 8 runs (spin-polarised): from 15 s (10 atoms, 128 k-points, light settings) to 98 s (20 atoms, 64 k-points, light settings) on 4 vCPUs (Intel Xeon), summing to 6.0 min.", "r²SCAN single point, 2 runs (20 atoms, spin-polarised): 9 s (64 k-points, light settings) and 21 s (242 k-points) on 16 vCPUs (AMD EPYC).", "r²SCAN relaxation, 5 runs (spin-polarised): from 9 s (10 atoms, 7×7×7 k-mesh, 2 steps) to 82 s (10 atoms, 484 k-points, 7 steps) on 16 vCPUs, summing to 3.1 min.", "r²SCAN single point with band energies, 2 runs (20 atoms, 242 k-points, spin-polarised): 44 s (bands at 3 k-points) and 78 s (bands at 46 k-points) on 16 vCPUs (Intel Xeon).", "r²SCAN single point with band energies (20 atoms, 32 k-points, bands at 8 k-points, spin-polarised): 62 s on 4 vCPUs (Intel Xeon).", "r²SCAN+SOC single point with band energies, 2 runs (20 atoms, 32 k-points): 47 s (bands at 8 k-points) and 3.1 min (with a search for the band edges over many further k-points) on 16 vCPUs.", "Together these used 3.0 vCPU-hours."]}}